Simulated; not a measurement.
{"formula": "Sr2SmSbO6", "space_group": "P2_1/c", "property": "phonon spectrum", "method": {"name": "harmonic phonons by finite displacements in r²SCAN", "program": "Our DFT code for the forces and phonopy 4.13 for the interpolation, with our own scripts for the force constants and sums", "known_error": "In our tests of r²SCAN on insulators without moments, the highest optical frequency at Γ, without any longitudinal shift, was typically 1.3% from the measured one (91 crystals) and the entropy at 298 K 1.2% (62), with nine in ten within about 6 and 4%, but one soft polar mode was 30% too low."}, "notes": ["The force constants are from frozen waves at 8 distinct wavevectors, on a superlattice that is at least 11 Å across.", "The LO–TO splitting is from Born charges and ε∞ found by perturbation theory in our DFT code with r²SCAN.", "The sums over the modes are given whether or not the crystal survives to each temperature, and leave out anharmonicity and thermal expansion.", "The sums also lack the part of the 4f electrons that are held in the core.", "An instability between the calculated wavevectors could be missed, as could a weak one to a uniform strain.", "The Debye temperature is that of a Debye spectrum with the same mean frequency, and can lie far from the usual one, which rests on the sound waves.", "The dispersion's lines are in the reciprocal axes of the conventional cell, and run from Γ up to the wave that doubles the primitive cell. A point with * is interpolated, which is least sure for the lowest branches, and can make a real mode imaginary. At ζ = 0 the longitudinal modes have their shift for that direction.", "Wavevectors q are in the reciprocal axes of the conventional cell.", "Our tests of these vibrations against measurement had no crystal with a partly filled 4f shell in the core.", "The values leave out spin–orbit coupling.", "The remaining notes are on the crystal's structure and ground state.", "Sm is calculated as trivalent, with its 4f electrons held in the core, so their moment and levels are left out. Its PAW file is pslibrary's, regenerated with an added f projector that was set by agreement with VASP.", "Sm's empty 4f level may really lie below the conduction band, and narrow the gap.", "The gap in r²SCAN is usually too narrow, unless a real 4f level lies inside it.", "The ground state's values with spin–orbit coupling are our DFT code's without it, plus the changes that VASP finds in r²SCAN, since our DFT code can't add it with our PAW files that hold 4f electrons in the core."], "caution": "The crystal's structure or ground state is in some doubt; see the notes after the results.", "values": {"has_imaginary_modes": false, "highest_frequency_cm-1": 729, "optical_frequencies_at_gamma_cm-1": [85, 90, 100, 105, 109, 112, 114, 121, 123, 127, 131, 140, 145, 146, 146, 153, 169, 175, 176, 186, 186, 196, 202, 206, 207, 247, 256, 256, 257, 270, 271, 302, 324, 329, 342, 344, 353, 367, 373, 383, 394, 402, 405, 434, 451, 556, 561, 563, 579, 581, 585, 591, 597, 600, 681, 718, 729], "frequencies_at_zone_boundary_cm-1": {"q = (0, 0, 1/2)": [57, 57, 61, 61, 99, 99, 109, 109, 114, 114, 120, 120, 129, 129, 139, 139, 151, 151, 163, 163, 179, 179, 192, 192, 204, 204, 208, 208, 245, 245, 263, 263, 270, 270, 315, 315, 334, 334, 358, 358, 384, 384, 397, 397, 420, 420, 440, 440, 557, 557, 564, 564, 582, 582, 598, 598, 696, 696, 724, 724], "q = (1/2, 0, 0)": [61, 64, 74, 83, 91, 94, 99, 102, 106, 109, 114, 123, 133, 140, 148, 152, 158, 164, 171, 174, 178, 184, 186, 188, 191, 194, 202, 205, 241, 246, 248, 248, 290, 291, 315, 326, 345, 354, 357, 359, 364, 369, 380, 390, 434, 434, 454, 456, 521, 523, 527, 530, 603, 610, 613, 615, 711, 712, 719, 721], "q = (0, 1/2, 1/2)": [64, 64, 82, 82, 91, 91, 96, 96, 101, 101, 126, 126, 143, 143, 164, 164, 166, 166, 175, 175, 181, 181, 184, 184, 191, 191, 202, 202, 238, 238, 263, 263, 287, 287, 323, 323, 354, 354, 366, 366, 371, 371, 384, 384, 426, 426, 440, 440, 523, 523, 531, 531, 606, 606, 617, 617, 710, 710, 721, 721], "q = (1/2, 1/2, 1/2)": [67, 67, 77, 77, 95, 95, 105, 105, 106, 106, 114, 114, 127, 127, 133, 133, 142, 142, 179, 179, 180, 180, 190, 190, 197, 197, 209, 209, 255, 255, 265, 265, 284, 284, 315, 315, 342, 342, 365, 365, 373, 373, 380, 380, 435, 435, 454, 454, 561, 561, 579, 579, 588, 588, 594, 594, 683, 683, 718, 718], "q = (1/2, 1/2, 0)": [72, 72, 83, 83, 93, 93, 99, 99, 102, 102, 115, 115, 130, 130, 133, 133, 163, 163, 172, 172, 182, 182, 184, 184, 202, 202, 207, 207, 244, 244, 279, 279, 288, 288, 317, 317, 342, 342, 357, 357, 374, 374, 380, 380, 441, 441, 447, 447, 539, 539, 580, 580, 591, 591, 597, 597, 699, 699, 713, 713], "q = (1/2, 0, 1/2)": [74, 74, 79, 79, 90, 90, 97, 97, 109, 109, 118, 118, 132, 132, 146, 146, 154, 154, 171, 171, 180, 180, 184, 184, 200, 200, 202, 202, 242, 242, 267, 267, 276, 276, 320, 320, 346, 346, 358, 358, 364, 364, 387, 387, 437, 437, 454, 454, 523, 523, 565, 565, 586, 586, 609, 609, 708, 708, 718, 718], "q = (0, 1/2, 0)": [78, 78, 84, 84, 88, 88, 100, 100, 106, 106, 118, 118, 128, 128, 157, 157, 161, 161, 169, 169, 182, 182, 186, 186, 195, 195, 214, 214, 241, 241, 260, 260, 292, 292, 318, 318, 340, 340, 366, 366, 381, 381, 389, 389, 420, 420, 441, 441, 531, 531, 563, 563, 586, 586, 614, 614, 708, 708, 718, 718]}, "dispersion_cm-1": {"(ζ, 0, 0)": {"ζ = 0": [0, 0, 0, 85, 91, 100, 105, 111, 112, 114, 121, 123, 127, 136, 140, 145, 146, 152, 153, 169, 175, 176, 186, 196, 200, 207, 207, 234, 247, 256, 256, 257, 270, 274, 302, 326, 329, 342, 346, 367, 372, 383, 394, 402, 405, 434, 449, 451, 556, 561, 563, 579, 581, 585, 596, 597, 681, 701, 718, 729], "ζ = 1/4*": [55, 59, 71, 81, 90, 93, 101, 107, 113, 116, 120, 125, 128, 133, 137, 144, 146, 160, 163, 163, 174, 180, 181, 188, 198, 203, 212, 225, 240, 250, 252, 264, 276, 283, 315, 322, 333, 343, 350, 363, 372, 378, 384, 396, 419, 438, 451, 454, 536, 537, 546, 554, 594, 599, 603, 606, 703, 703, 716, 727], "ζ = 1/2": [61, 64, 74, 83, 91, 94, 99, 102, 106, 109, 114, 123, 133, 140, 148, 152, 158, 164, 171, 174, 178, 184, 186, 188, 191, 194, 202, 205, 241, 246, 248, 248, 290, 291, 315, 326, 345, 354, 357, 359, 364, 369, 380, 390, 434, 434, 454, 456, 521, 523, 527, 530, 603, 610, 613, 615, 711, 712, 719, 721]}, "(0, ζ, 0)": {"ζ = 0": [0, 0, 0, 85, 90, 102, 105, 109, 112, 114, 122, 123, 127, 131, 140, 145, 146, 153, 154, 169, 175, 183, 186, 186, 202, 206, 207, 229, 248, 256, 257, 257, 270, 271, 307, 324, 342, 344, 353, 367, 373, 382, 394, 402, 405, 422, 434, 455, 556, 561, 563, 579, 582, 591, 594, 600, 681, 701, 718, 729], "ζ = 1/4*": [45, 50, 77, 84, 93, 96, 100, 106, 114, 116, 117, 124, 125, 129, 132, 142, 152, 157, 169, 170, 172, 184, 185, 194, 199, 201, 206, 227, 246, 248, 254, 269, 271, 287, 312, 320, 341, 344, 356, 368, 376, 377, 396, 400, 403, 424, 437, 449, 543, 544, 558, 574, 584, 589, 605, 608, 695, 702, 715, 728], "ζ = 1/2": [78, 78, 84, 84, 88, 88, 100, 100, 106, 106, 118, 118, 128, 128, 157, 157, 161, 161, 169, 169, 182, 182, 186, 186, 195, 195, 214, 214, 241, 241, 260, 260, 292, 292, 318, 318, 340, 340, 366, 366, 381, 381, 389, 389, 420, 420, 441, 441, 531, 531, 563, 563, 586, 586, 614, 614, 708, 708, 718, 718]}, "(0, 0, ζ)": {"ζ = 0": [0, 0, 0, 85, 90, 100, 105, 112, 114, 116, 121, 123, 127, 140, 142, 145, 146, 146, 153, 169, 175, 176, 186, 196, 202, 207, 207, 233, 247, 256, 256, 257, 270, 276, 302, 325, 329, 342, 353, 367, 373, 383, 394, 402, 405, 434, 436, 451, 556, 561, 563, 581, 581, 585, 597, 599, 681, 699, 718, 729], "ζ = 1/4*": [31, 33, 63, 77, 82, 99, 106, 107, 112, 116, 123, 125, 132, 137, 143, 143, 144, 150, 155, 168, 170, 180, 189, 195, 198, 207, 208, 224, 246, 252, 255, 263, 269, 275, 306, 323, 331, 339, 354, 364, 376, 387, 393, 402, 407, 430, 436, 448, 555, 560, 563, 574, 582, 583, 597, 599, 688, 699, 719, 728], "ζ = 1/2": [57, 57, 61, 61, 99, 99, 109, 109, 114, 114, 120, 120, 129, 129, 139, 139, 151, 151, 163, 163, 179, 179, 192, 192, 204, 204, 208, 208, 245, 245, 263, 263, 270, 270, 315, 315, 334, 334, 358, 358, 384, 384, 397, 397, 420, 420, 440, 440, 557, 557, 564, 564, 582, 582, 598, 598, 696, 696, 724, 724]}}, "density_of_states": {"bin_width_cm-1": 40, "percent_of_modes": [0, 5, 14, 11, 13, 5, 7, 5, 6, 8, 4, 3, 0, 5, 5, 3, 0, 5, 1]}, "mean_frequency_cm-1": 303, "mean_frequency_by_element_cm-1": {"Sr": 129, "Sm": 154, "Sb": 246, "O": 396}, "debye_temperature_of_the_mean_frequency_K": 582, "widest_gap_cm-1": 64, "branch_groups": [{"branches": 34, "range_cm-1": [0, 294], "kinetic_energy_percent": {"O": 36, "Sr": 35, "Sm": 17, "Sb": 12}}, {"branches": 14, "range_cm-1": [302, 457], "kinetic_energy_percent": {"O": 86, "Sb": 12}}, {"branches": 8, "range_cm-1": [521, 617], "kinetic_energy_percent": {"O": 97}}, {"branches": 4, "range_cm-1": [681, 729], "kinetic_energy_percent": {"O": 96}}], "zero_point_energy_meV_per_atom": 56.4, "vibrational_free_energy_meV_per_atom": {"50 K": 56, "100 K": 54, "200 K": 42, "298 K": 22, "600 K": -78, "1000 K": -267}, "vibrational_entropy_J_per_K_mol_atoms": {"50 K": 1.8, "100 K": 6.7, "200 K": 16.1, "298 K": 23.5, "600 K": 39.0, "1000 K": 51.3}, "isochoric_heat_capacity_J_per_K_mol_atoms": {"50 K": 4.2, "100 K": 10.1, "200 K": 17.0, "298 K": 20.3, "600 K": 23.5, "1000 K": 24.4}, "isochoric_specific_heat_at_298_K_J_per_g_K": 0.373, "mean_on_site_force_constant_N_per_m": {"Sr": 105, "Sm": 260, "Sb": 577, "O": 178}, "rms_displacement_along_one_axis_at_298_K_Å": {"Sr": 0.087, "Sm": 0.064, "Sb": 0.054, "O": 0.092}, "rms_displacement_along_one_axis_at_0_K_Å": {"Sr": 0.042, "Sm": 0.03, "Sb": 0.028, "O": 0.06}, "rms_displacement_by_axis_at_298_K_Å": {"Sr": {"a": 0.086, "b": 0.087, "c": 0.087}, "Sm": {"a": 0.064, "b": 0.063, "c": 0.065}, "Sb": {"a": 0.054, "b": 0.053, "c": 0.053}, "O": {"a": 0.09, "b": 0.092, "c": 0.092}}}, "structure": {"cell": {"a": 5.859, "b": 5.948, "c": 10.159, "beta": 124.89}, "sites": [["Sr", "4e", 0.2602, 0.0388, 0.7503], ["Sm", "2a", 0, 0, 0], ["Sb", "2d", 0.5, 0, 0.5], ["O", "4e", 0.1845, 0.0268, 0.2691], ["O", "4e", 0.2714, 0.6933, 0.0429], ["O", "4e", 0.3582, 0.2276, 0.0473]], "relaxed_in": "r²SCAN", "starting_structure": "a calculated one from the Materials Project"}, "ground_state": {"method": "r²SCAN", "program": "our DFT code", "energy_above_hull_meV_per_atom": 0, "magnetic_order_without_4f_moments": "none"}, "notes_on_the_results": {"notes": ["The optical frequencies at Γ are without the shift of the longitudinal modes, which takes none above the highest.", "The zone's boundary is listed only where a wave doubles the cell. The softest mode there has 34% of its kinetic energy on Sr, 33% on Sm, 17% on O and 17% on Sb, and moves the atoms mostly along a.", "The remaining notes are on the crystal's structure and ground state.", "Learned potentials relaxed some other structures of this formula and put them higher, and DFT didn't calculate them, so one may still be lower."]}, "run_times": {"this_property": ["Our DFT code, r²SCAN single point, 37 runs (20 atoms, 32 k-points): 21 to 42 s each on 4 vCPUs (AMD EPYC), summing to 22 min.", "Our DFT code, r²SCAN single point, 108 runs (40 atoms, 16 k-points): 15 to 38 s each on 16 vCPUs (AMD EPYC), summing to 38 min.", "Our DFT code, r²SCAN DFPT permittivity and Born charges with their ground state (20 atoms, 36 k-points, 144-point k-mesh for the field's response in a reduced basis): 8.5 min on 4 vCPUs (AMD EPYC).", "phonopy, phonon spectrum and thermal properties from given force constants (20 atoms): 12 s on 4 vCPUs (Intel Xeon).", "phonopy, phonon density of states from given force constants (20 atoms): 4 s on 4 vCPUs (Intel Xeon).", "phonopy, phonon dispersion from given force constants (20 atoms): 1 s on 4 vCPUs (Intel Xeon).", "Together these used 12 vCPU-hours."]}}